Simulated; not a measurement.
{"formula": "LaRuRhP2", "space_group": "I-4m2", "property": "Mössbauer parameters", "of": {"nucleus": "99Ru"}, "method": {"name": "r²SCAN", "program": "dft", "known_error": "In our tests its isomer shifts missed 11 measured ones by 0.06 mm/s on average, of a range of 1.9."}, "notes": ["The parameters are for atoms at rest. Velocities are for the γ ray of 89.4 keV.", "The isomer shift is against Ru metal, from the density at the nucleus by a straight line that is fitted to the measured shifts of 11 sites. Four of those are complex ions, which we calculated in salts of our own choice."], "values": {"sites": {"Ru": {"isomer_shift_mm_per_s": -0.4, "quadrupole_coupling_mm_per_s": 0}}}, "structure": {"cell": {"a": 3.947, "c": 11.49}, "sites": [["La", "2a", 0, 0, 0], ["Ru", "2c", 0, 0.5, 0.25], ["Rh", "2d", 0, 0.5, 0.75], ["P", "4e", 0, 0, 0.3576]], "relaxed_in": "r²SCAN", "starting_structure": "a calculated one from the Alexandria database"}, "ground_state": {"method": "r²SCAN", "program": "dft", "energy_above_hull_meV_per_atom": 5, "magnetic_order": "none"}, "notes_on_the_results": {"notes": ["By Löwdin's projections, Ru's d orbitals hold 7.46 electrons. These counts move charge from anions to cations, so they compare only between sites with like neighbours, and to about 0.03 electron."]}, "run_times": {"this_property": ["r²SCAN single point with electric field gradients, 2 runs (5 atoms): 26 s (2,048 k-points) and 39 s (4,608 k-points) on 4 vCPUs (AMD EPYC).", "r²SCAN single point (5 atoms, 972 k-points): 17 s on 4 vCPUs (AMD EPYC).", "Together these used 5.5 vCPU-minutes."]}}